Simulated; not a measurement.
{"material": "amorphous SiO₂/largely crystalline HfO₂ with an oxide layer of 75% Li and 25% Dy", "family": "dipole layers between amorphous silica and largely crystalline hafnia", "design": {"dopant": "Li", "codopant": "Dy", "share": 25}, "added_cations_1e14_per_cm2": {"Dy": 1.81, "Li": 5.44}, "method": "Learned potentials made this structure. NEP89 quenched the two films, and PET-MAD relaxed them, and then, with every mass set to 25 u, melted the middle of the stack at 5000 K, held it at 3200 K for 4.5 ps, cooled it to 1400 K in 9 ps and then to 100 K, and relaxed it. r²SCAN in our DFT code at 500 eV (PAW, Γ point, dipole correction) then relaxed it for up to 12 steps, towards 0.12 eV/Å. Atoms tagged 0 stayed where the potentials put them, and those tagged 2 moved as one body. The undoped stacks' and crystalline oxides' values were calculated beforehand in our DFT code, with the same PAW files. A threshold shift is the vacuum step of a blank, which is the same stack with a layer of HfO₂, less this stack's. The learned potential is poor for open 4f shells, so it melted Y in place of Dy, and only the DFT relaxation tells the two apart. There Dy is trivalent, with its 4f electrons held in the core, so their levels are left out of the gap.", "check_against_measurements": "This method missed its check: for six elements, differences between mean shifts were 0.32 V off, where 0.25 was allowed and predicting no change gives 0.44. That supports a large change's direction, and not its size. The other quantities are unchecked. Measured with Dy alone, in other stacks: about −0.25 V from a 1 nm cap, of which an unknown share reached the interface (Van Elshocht et al., Journal of Vacuum Science and Technology B 27, 209, 2009). No measured shift was compared for Li.", "limits": "There is no silicon channel, gate metal or fixed charge, and the layer was put at the interface by hand. The potentials have no explicit long-range electrostatics. PET-MAD's energies favour large dipoles more than r²SCAN's do, so it probably exaggerates differences between layers. The slab's free faces can set its gap. The melt's height is fixed by an assumed volume for each oxide, which the added thickness mostly repeats.", "note": "This is one small glass. Its step scatters from glass to glass by 0.6 to 1.2 V, depending on the layer, so only the mean of many is a prediction. A state's shares are as our DFT code divides it among the atoms, and another division would give other shares.", "caution": "Some of these results are doubtful; see the notes after them.", "zero_of_the_shifts": "The blank only adds HfO₂ to HfO₂, which should shift nothing, yet its vacuum step lies 0.26 ± 0.05 V from that of the stack with no layer, for an unknown cause. So the zero of these shifts is unsure by about that much, and those from the blank were mostly more negative than the measured ones.", "threshold_shift_of_all_cells_V": {"mean": -0.707, "standard_error": 0.075, "cells": 128, "mean_from_the_stack_with_no_layer": -0.443}, "r2SCAN": {"vacuum_step_hafnia_less_silica_eV": -1.704, "slab_gap_eV": 3.236, "highest_filled_state_shares": {"Si": 0.05, "O": 0.93, "Hf": 0.0, "Dy": 0.0, "Li": 0.02}, "lowest_empty_state_shares": {"Si": 0.0, "O": 0.42, "Hf": 0.57, "Dy": 0.0, "Li": 0.0}, "threshold_shift_V": -0.318, "largest_force_left_eV_per_angstrom": 0.066, "dopants": {"Dy": {"effective_coordination_number": 5.27, "oxygen_bond_angstrom": 2.257, "share_of_its_oxygens_on_Si": 0.67, "share_of_its_oxygens_on_Hf": 0.44}, "Li": {"effective_coordination_number": 3.33, "oxygen_bond_angstrom": 1.982, "share_of_its_oxygens_on_Si": 0.68, "share_of_its_oxygens_on_Hf": 0.47}}, "Si_O_Si_bridges": 40, "oxygens_on_one_Si": 16, "O_O_bonds": 0}, "structure_from_the_learned_potentials": {"cell_angstrom": [10.5, 10.5, 28.0], "elements": "Si O O Si O O Si O O O O O O O O O O O Si Si O Si O O O O Si Si O O Si O O Si Si O Si O Si Si O O O O Si Si O O O O O O O Si Si O O O Si Si Si O O Si O O O Si O O O Si O Hf Hf O Hf O O O Hf O O Hf O O O O O O Hf Hf Hf O O O O Hf O Hf Hf O O Hf Hf O O Hf O Hf Hf O Hf O Hf O Hf O O O O O Hf O O Hf O O O Hf O O O O O O O O O O O Hf O Hf Dy O O Li Li O Li Dy O Li Li Li O O", "tags": "11011001011100100110111101100100010001010000011110010010001101101000101011122212211221222112121122221112122112222112111122112212112121122122111211111111111111", "positions_angstrom": [[4.166, 9.639, 11.615], [3.563, 6.681, 9.911], [6.627, 9.704, 5.55], [9.521, 1.297, 11.676], [6.783, 3.202, 13.791], [6.718, 4.893, 7.744], [4.509, 2.993, 8.457], [5.894, 2.868, 9.293], [7.6, 8.615, 7.842], [7.959, 1.296, 11.513], [8.76, 4.692, 12.726], [9.114, 9.383, 9.953], [5.556, 5.339, 5.407], [1.045, 4.351, 6.067], [4.37, 9.846, 10.019], [8.348, 3.036, 8.407], [1.243, 9.675, 5.681], [7.377, 4.641, 10.361], [10.258, 4.05, 12.534], [0.204, 8.68, 6.457], [3.064, 0.23, 12.052], [6.409, 9.764, 13.876], [4.686, 2.268, 12.182], [0.999, 7.887, 10.518], [4.457, 6.346, 7.526], [10.35, 1.679, 10.323], [3.718, 6.668, 11.518], [7.862, 9.688, 6.627], [9.864, 2.401, 6.37], [0.33, 4.202, 10.975], [4.021, 10.445, 8.566], [7.293, 3.114, 5.959], [2.915, 6.08, 5.433], [0.885, 2.88, 10.05], [3.371, 5.82, 8.589], [4.822, 3.277, 6.877], [7.117, 3.914, 8.987], [10.142, 10.442, 12.335], [1.555, 5.878, 6.323], [7.763, 4.441, 14.073], [3.652, 4.265, 9.006], [3.831, 10.454, 5.446], [1.917, 5.953, 7.904], [3.85, 1.557, 8.656], [6.113, 4.17, 6.405], [3.102, 1.852, 12.083], [6.943, 8.033, 10.452], [7.975, 9.46, 13.42], [6.02, 8.549, 14.923], [1.891, 1.73, 6.299], [5.171, 9.845, 7.585], [2.285, 2.502, 10.821], [8.015, 0.734, 7.115], [0.844, 2.901, 6.804], [9.638, 9.525, 13.581], [9.223, 9.119, 5.949], [2.683, 10.059, 7.731], [0.941, 3.118, 8.417], [10.395, 8.329, 9.534], [8.051, 8.258, 9.333], [2.395, 0.167, 6.244], [2.646, 5.768, 12.248], [10.296, 8.049, 13.557], [8.362, 2.306, 6.936], [5.614, 9.786, 12.417], [4.749, 7.971, 5.527], [0.517, 7.113, 6.066], [4.431, 6.442, 5.912], [9.216, 7.089, 9.304], [0.293, 8.938, 8.064], [2.594, 2.286, 13.563], [5.069, 9.499, 5.986], [9.526, 6.893, 15.881], [5.022, 2.227, 17.894], [4.942, 2.521, 14.218], [3.597, 9.136, 20.774], [4.714, 7.388, 21.063], [6.079, 0.385, 22.535], [1.511, 9.242, 16.974], [3.595, 5.642, 20.774], [4.712, 0.387, 21.06], [10.147, 7.209, 18.848], [4.137, 9.231, 16.813], [7.378, 9.13, 22.164], [3.597, 2.139, 20.772], [1.108, 1.467, 16.598], [8.847, 5.634, 20.775], [6.123, 2.131, 20.577], [8.522, 0.381, 22.586], [5.192, 6.244, 12.076], [0.648, 6.627, 14.686], [2.129, 9.135, 22.168], [8.666, 7.295, 17.532], [3.273, 3.889, 22.587], [6.982, 5.85, 14.028], [10.114, 3.773, 18.577], [8.522, 3.879, 22.584], [4.712, 3.89, 21.06], [8.527, 7.383, 22.592], [7.374, 2.13, 22.161], [2.933, 7.527, 16.8], [6.531, 7.614, 17.898], [2.615, 7.285, 14.811], [2.126, 2.137, 22.163], [1.225, 5.581, 18.517], [0.83, 3.888, 22.536], [8.849, 9.13, 20.774], [9.906, 0.106, 16.901], [3.078, 1.158, 18.419], [9.966, 7.382, 21.066], [9.962, 3.882, 21.061], [0.878, 9.126, 20.583], [7.377, 5.632, 22.164], [10.423, 0.502, 18.847], [6.204, 9.349, 16.902], [3.278, 7.39, 22.593], [1.168, 2.245, 18.535], [4.154, 1.838, 16.113], [8.737, 4.163, 15.336], [4.819, 3.988, 18.966], [6.125, 9.129, 20.579], [6.085, 7.383, 22.537], [2.806, 0.31, 16.692], [8.743, 1.657, 16.929], [6.08, 3.886, 22.535], [2.126, 5.638, 22.166], [8.334, 9.292, 17.041], [0.873, 2.131, 20.579], [4.29, 4.323, 14.486], [8.492, 3.56, 17.166], [6.124, 5.633, 20.578], [2.528, 7.088, 18.707], [0.875, 5.631, 20.581], [1.354, 6.063, 16.59], [6.421, 3.544, 17.126], [3.273, 0.389, 22.585], [8.846, 2.13, 20.771], [10.119, 10.366, 14.884], [0.835, 7.382, 22.542], [0.831, 0.387, 22.536], [5.912, 0.496, 18.023], [5.877, 5.473, 18.092], [4.594, 6.24, 16.741], [9.963, 0.382, 21.061], [7.29, 6.268, 11.664], [0.624, 4.854, 13.647], [2.223, 3.899, 18.464], [1.217, 8.675, 18.852], [0.766, 1.543, 14.158], [10.122, 2.449, 12.805], [1.174, 6.188, 11.076], [4.816, 6.358, 14.338], [3.6, 8.213, 12.029], [2.6, 4.326, 13.474], [6.521, 2.481, 11.467], [7.48, 9.963, 11.285], [7.89, 5.435, 17.935], [6.043, 0.585, 14.714]]}, "structure_after_r2SCAN": {"cell_angstrom": [10.5, 10.5, 28.0], "elements": "Si O O Si O O Si O O O O O O O O O O O Si Si O Si O O O O Si Si O O Si O O Si Si O Si O Si Si O O O O Si Si O O O O O O O Si Si O O O Si Si Si O O Si O O O Si O O O Si O Hf Hf O Hf O O O Hf O O Hf O O O O O O Hf Hf Hf O O O O Hf O Hf Hf O O Hf Hf O O Hf O Hf Hf O Hf O Hf O Hf O O O O O Hf O O Hf O O O Hf O O O O O O O O O O O Hf O Hf Dy O O Li Li O Li Dy O Li Li Li O O", "tags": "11011001011100100110111101100100010001010000011110010010001101101000101011122212211221222112121122221112122112222112111122112212112121122122111211111111111111", "positions_angstrom": [[4.015, 9.709, 11.618], [3.464, 6.782, 9.843], [6.627, 9.704, 5.55], [9.289, 1.405, 11.568], [6.637, 3.287, 13.743], [6.718, 4.893, 7.744], [4.509, 2.993, 8.457], [5.885, 2.88, 9.309], [7.6, 8.615, 7.842], [7.727, 1.405, 11.404], [8.588, 4.839, 12.643], [9.116, 9.539, 9.866], [5.556, 5.339, 5.407], [1.045, 4.351, 6.067], [4.291, 9.857, 10.033], [8.348, 3.036, 8.407], [1.243, 9.675, 5.681], [7.347, 4.702, 10.331], [10.062, 4.152, 12.426], [0.204, 8.68, 6.457], [2.853, 0.245, 12.018], [6.222, 9.771, 13.851], [4.446, 2.328, 12.207], [0.985, 8.012, 10.543], [4.457, 6.346, 7.526], [10.157, 1.778, 10.246], [3.628, 6.72, 11.43], [7.862, 9.688, 6.627], [9.864, 2.401, 6.37], [0.185, 4.284, 10.891], [4.021, 10.445, 8.566], [7.293, 3.114, 5.959], [2.915, 6.08, 5.433], [0.747, 2.93, 10.023], [3.371, 5.82, 8.589], [4.822, 3.277, 6.877], [7.117, 3.914, 8.987], [9.912, 10.558, 12.212], [1.555, 5.878, 6.323], [7.567, 4.585, 13.965], [3.652, 4.265, 9.006], [3.831, 10.454, 5.446], [1.917, 5.953, 7.904], [3.85, 1.557, 8.656], [6.113, 4.17, 6.405], [2.872, 1.868, 12.113], [6.884, 8.256, 10.471], [7.748, 9.52, 13.301], [5.716, 8.512, 14.743], [1.891, 1.73, 6.299], [5.171, 9.845, 7.585], [2.108, 2.533, 10.834], [8.015, 0.734, 7.115], [0.844, 2.901, 6.804], [9.405, 9.609, 13.417], [9.223, 9.119, 5.949], [2.683, 10.059, 7.731], [0.941, 3.118, 8.417], [10.368, 8.43, 9.561], [8.025, 8.404, 9.368], [2.395, 0.167, 6.244], [2.551, 5.851, 12.188], [10.021, 8.128, 13.275], [8.362, 2.306, 6.936], [5.416, 10.026, 12.433], [4.749, 7.971, 5.527], [0.517, 7.113, 6.066], [4.431, 6.442, 5.912], [9.153, 7.194, 9.462], [0.293, 8.938, 8.064], [2.306, 2.285, 13.573], [5.069, 9.499, 5.986], [9.194, 7.155, 15.616], [4.639, 2.476, 17.796], [4.77, 2.717, 14.189], [3.073, 9.432, 20.492], [4.191, 7.684, 20.781], [5.556, 0.681, 22.253], [1.183, 9.52, 16.773], [3.072, 5.937, 20.492], [4.188, 0.682, 20.778], [9.707, 7.477, 18.562], [3.778, 9.529, 16.502], [6.854, 9.426, 21.882], [3.073, 2.435, 20.49], [0.698, 1.739, 16.338], [8.324, 5.93, 20.493], [5.6, 2.427, 20.295], [7.998, 0.676, 22.304], [5.098, 6.234, 11.897], [0.349, 6.771, 14.481], [1.606, 9.431, 21.886], [8.245, 7.523, 17.225], [2.749, 4.184, 22.305], [6.738, 5.953, 13.9], [9.645, 4.001, 18.377], [7.998, 4.175, 22.302], [4.188, 4.185, 20.778], [8.003, 7.678, 22.31], [6.851, 2.426, 21.879], [2.587, 7.828, 16.543], [6.114, 7.86, 17.668], [2.264, 7.51, 14.589], [1.603, 2.433, 21.881], [0.86, 5.911, 18.296], [0.307, 4.183, 22.254], [8.325, 9.426, 20.492], [9.491, 0.335, 16.684], [2.644, 1.432, 18.154], [9.442, 7.678, 20.784], [9.438, 4.178, 20.779], [0.354, 9.421, 20.301], [6.853, 5.927, 21.882], [9.983, 0.781, 18.599], [5.833, 9.708, 16.72], [2.755, 7.685, 22.312], [0.75, 2.512, 18.277], [3.918, 2.014, 15.958], [8.555, 4.375, 15.226], [4.352, 4.295, 18.706], [5.602, 9.424, 20.297], [5.561, 7.678, 22.255], [2.419, 0.599, 16.405], [8.321, 1.862, 16.63], [5.557, 4.181, 22.253], [1.603, 5.933, 21.884], [7.942, 9.532, 16.846], [0.35, 2.426, 20.297], [4.079, 4.462, 14.358], [8.087, 3.752, 17.0], [5.601, 5.928, 20.296], [2.179, 7.392, 18.478], [0.351, 5.927, 20.299], [1.001, 6.332, 16.381], [6.032, 3.708, 16.949], [2.749, 0.684, 22.303], [8.323, 2.426, 20.489], [9.87, 10.429, 14.73], [0.312, 7.678, 22.26], [0.307, 0.683, 22.254], [5.494, 0.722, 17.975], [5.472, 5.78, 17.862], [4.203, 6.486, 16.482], [9.439, 0.677, 20.779], [7.188, 6.392, 11.569], [0.45, 4.949, 13.518], [1.763, 4.181, 18.247], [0.844, 8.966, 18.602], [0.432, 1.747, 14.15], [9.862, 2.564, 12.705], [1.071, 6.262, 10.992], [4.548, 6.564, 14.148], [3.605, 8.234, 12.069], [2.376, 4.406, 13.404], [6.277, 2.564, 11.385], [7.152, 10.102, 11.286], [7.459, 5.674, 17.628], [5.986, 0.482, 14.913]]}, "notes_on_the_results": {"known_limit": "Where our DFT code holds a lanthanide's 4f shell in the core, it uses pslibrary's PAW files with an added f projector. That projector was set by agreement with VASP, so a repeat in VASP isn't wholly independent. "}, "run_times": ["melt and quench of 2 cells with the learned potential PET-MAD, 64 runs (158 atoms): 2,567 to 4,824 s each on 4 vCPUs (AMD EPYC, Intel Xeon).", "r²SCAN relaxation in our DFT code, 128 runs (158 atoms): 110 to 700 s each on 16 vCPUs (AMD EPYC, Intel Xeon).", "HSE06 single point in our DFT code, 4 runs (158 atoms): 462 to 659 s each on 16 vCPUs (AMD EPYC)."]}